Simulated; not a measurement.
{"material": "amorphous Si₆₀N₂₁B₁₁H₈ at 2.279 g/cm³", "family": "covalent amorphous films", "design": {"base": "Si", "second": "N", "second_percent": 21, "third": "H", "third_percent": 8, "fourth": "B", "fourth_percent": 11, "packing": 91}, "nominal_atomic_percent": {"B": 11.0, "H": 8.0, "N": 21.0, "Si": 60.0}, "method": "One cell of this glass, which learned potentials quenched from the melt and DFT then relaxed. One cell's values scatter about the glass's. Springs hindered gas molecules from forming while it was hot, and where there is Si they also hinder any O from bonding to C or H. The density is an input. So fast a quench leaves far more dangling bonds than a real film has, and the composition may really crystallise or unmix. VASP then calculated the cells in r²SCAN+rVV10 at one k-point, without spin. A cell counts as relaxed if no force is over 0.15 eV/Å. A learned potential proposes how the ions follow a strain or a field, and directions in which it slides are pinned. That can leave one cell's modulus a fifth too high. The moduli are Voigt's averages, an upper bound. Neighbours are counted within 0.4 Å of the sum of their covalent radii but not across four-membered rings, and their means are over the atoms other than hydrogen. The mean bond length averages each kind of bond's median, and leaves out bonds to hydrogen. The formation energy is from the elements' crystals and molecules, whose runs had their own cutoff and k-meshes, with no correction. The electrons' responses are plain r²SCAN's. The spectrum is of independent electrons on a finer mesh, with the empty bands raised by HSE06's shift. The index is at 633 nm, from ε∞ in a finite field, with that spectrum's dispersion. A defect's absorption can pull a cell's index below √ε∞.", "check_against_measurements": {"summary": "Against measurements on deposited films, at their measured densities, this method's mean error, and its root-mean-square error in a change, were: Young's modulus 15% high and 31% (9 cases, and 4 with no value); index 31% high and 76% (10 cases, and 7 with no value); dielectric constant κ 4% low and 23% (13 cases, and 1 with no value). Over amorphous materials of all sorts, they were 1% high and 2% for 50 bond lengths, and 1% high and 13% for 53 coordination numbers. The index did no better than predicting no change. No formation energy or thermal conductivity was compared.", "properties": {"Young's modulus": {"bar": "missed, with an error in a change of 31%, against a bar of 22% and 143% for predicting no change", "least_change_taken_as_resolved": "37%"}, "dielectric constant κ": {"bar": "missed, with an error in a change of 23%, against a bar of 15% and 40% for predicting no change", "least_change_taken_as_resolved": "27%"}, "mean bond length": {"bar": "missed, with an error in a change of 2.7% among films, against a bar of 2% and 22% for predicting no change", "least_change_taken_as_resolved": "4%"}, "mean coordination number": {"bar": "missed, with an error in a change of 13% (15% among films), against a bar of 10% and 69% for predicting no change", "least_change_taken_as_resolved": "17%"}}, "failed": {"refractive index": "an error in a change of 76%, against a bar of 3.5% and 18% for predicting no change"}}, "caution": "Some of these results are doubtful; see the notes after them.", "atoms_in_the_cell": {"B": 12, "H": 8, "N": 22, "Si": 63}, "density_g_per_cm3": 2.279, "youngs_modulus_gpa": 124.562, "mean_coordination": 3.67, "mean_bond_length_angstrom": 2.078, "formation_energy_ev_per_atom": -0.239, "pressure_gpa": -1.55, "bulk_modulus_gpa": 71.758, "shear_modulus_gpa": 51.442, "failures": [], "structure_from_the_learned_potential": {"cubic_cell_side_angstrom": 11.73, "positions_angstrom": {"B": [[5.616, 11.189, 7.777], [8.002, 11.41, 7.131], [10.753, 6.105, 9.943], [6.337, 1.508, 6.424], [8.896, 7.681, 9.167], [11.495, 7.581, 6.179], [5.403, 3.481, 9.121], [10.481, 11.585, 6.606], [9.648, 9.76, 8.031], [7.213, 9.397, 8.472], [3.84, 2.806, 9.058], [2.248, 0.155, 10.953]], "H": [[6.156, 2.638, 8.711], [6.886, 11.349, 10.389], [7.96, 1.933, 8.758], [10.426, 7.473, 1.125], [2.515, 5.248, 4.371], [10.442, 7.497, 6.75], [7.943, 8.239, 5.918], [2.794, 6.338, 6.933]], "N": [[8.281, 10.195, 7.868], [9.998, 3.026, 6.015], [11.489, 0.804, 6.154], [0.888, 8.159, 6.843], [11.529, 7.117, 4.828], [2.629, 7.705, 4.678], [3.612, 8.781, 7.27], [2.263, 1.675, 6.799], [5.866, 9.919, 8.4], [10.69, 9.74, 11.393], [1.745, 10.715, 6.745], [11.555, 7.175, 10.494], [4.986, 2.005, 6.323], [7.5, 8.092, 9.053], [9.928, 8.69, 8.945], [6.657, 0.239, 7.122], [10.765, 10.364, 7.316], [4.207, 11.569, 7.725], [9.113, 0.292, 6.44], [0.882, 9.595, 9.284], [7.374, 2.282, 5.802], [9.417, 6.307, 9.385]], "Si": [[0.442, 1.017, 11.035], [1.942, 9.004, 0.598], [8.25, 4.837, 1.382], [4.1, 8.704, 1.414], [8.84, 2.897, 9.462], [4.306, 2.355, 1.089], [3.343, 1.683, 10.54], [5.913, 6.805, 4.079], [2.443, 3.863, 4.89], [5.875, 7.6, 0.283], [7.994, 3.052, 11.623], [4.434, 8.926, 8.851], [9.219, 1.558, 3.069], [5.012, 10.909, 1.379], [6.96, 11.156, 0.133], [11.005, 2.172, 9.255], [10.58, 11.371, 0.35], [11.04, 2.919, 2.521], [2.36, 10.004, 10.214], [3.035, 0.37, 1.093], [4.267, 4.834, 0.599], [3.437, 10.413, 6.699], [0.645, 9.71, 7.579], [1.123, 7.592, 3.756], [5.565, 5.267, 5.911], [1.478, 2.436, 3.338], [7.339, 3.973, 5.247], [7.962, 9.868, 3.157], [2.527, 7.695, 6.441], [6.019, 11.486, 3.423], [7.655, 3.33, 3.026], [5.694, 3.29, 11.087], [4.06, 8.336, 3.805], [3.817, 1.515, 7.509], [5.626, 2.159, 3.098], [5.96, 7.245, 9.587], [1.233, 6.91, 11.565], [9.989, 6.302, 4.502], [7.601, 9.069, 0.92], [8.595, 5.023, 8.444], [9.897, 8.852, 0.942], [4.138, 10.617, 4.473], [2.254, 4.128, 9.233], [11.726, 4.232, 10.068], [4.649, 3.201, 5.097], [8.585, 0.942, 0.844], [8.036, 7.852, 4.482], [1.401, 0.445, 5.941], [1.66, 3.359, 6.975], [2.13, 0.026, 3.572], [2.199, 3.91, 1.623], [10.394, 5.169, 2.488], [8.958, 1.712, 5.472], [9.332, 4.666, 6.167], [11.301, 2.383, 6.921], [3.152, 5.976, 10.485], [10.312, 10.484, 2.585], [11.25, 8.832, 10.039], [6.107, 5.863, 1.807], [0.869, 5.94, 1.964], [0.853, 9.785, 2.726], [6.166, 5.198, 8.382], [0.381, 3.101, 0.377]]}}, "structure_relaxed_by_dft": {"cubic_cell_side_angstrom": 11.73, "positions_angstrom": {"B": [[5.628, 11.229, 7.805], [8.005, 11.446, 7.165], [10.751, 6.062, 9.916], [6.339, 1.546, 6.452], [8.905, 7.677, 9.153], [11.484, 7.663, 6.158], [5.366, 3.497, 9.155], [10.476, 11.601, 6.618], [9.651, 9.773, 8.038], [7.223, 9.426, 8.494], [3.789, 2.801, 9.081], [2.298, 0.115, 10.993]], "H": [[6.121, 2.635, 8.758], [6.916, 11.335, 10.389], [7.886, 1.898, 8.808], [10.384, 7.358, 1.026], [2.481, 5.206, 4.268], [10.414, 7.661, 6.699], [7.927, 8.217, 5.961], [2.764, 6.338, 6.974]], "N": [[8.285, 10.226, 7.896], [9.984, 3.041, 6.009], [11.482, 0.819, 6.152], [0.891, 8.197, 6.828], [11.535, 7.143, 4.824], [2.637, 7.714, 4.689], [3.624, 8.794, 7.273], [2.254, 1.711, 6.771], [5.866, 9.953, 8.431], [10.723, 9.671, 11.381], [1.763, 10.747, 6.759], [11.576, 7.13, 10.457], [4.979, 2.035, 6.353], [7.507, 8.103, 9.051], [9.942, 8.679, 8.926], [6.665, 0.288, 7.163], [10.769, 10.384, 7.329], [4.213, 11.59, 7.726], [9.113, 0.32, 6.454], [0.91, 9.593, 9.284], [7.363, 2.311, 5.791], [9.401, 6.289, 9.383]], "Si": [[0.454, 0.977, 11.002], [1.937, 8.966, 0.598], [8.265, 4.859, 1.362], [4.097, 8.701, 1.435], [8.793, 2.867, 9.473], [4.329, 2.382, 1.136], [3.454, 1.648, 10.588], [5.926, 6.79, 4.085], [2.425, 3.849, 4.866], [5.842, 7.597, 0.259], [8.005, 3.009, 11.667], [4.436, 8.939, 8.864], [9.205, 1.599, 3.071], [5.037, 10.898, 1.381], [6.998, 11.136, 0.132], [10.972, 2.139, 9.248], [10.611, 11.298, 0.347], [11.043, 2.91, 2.47], [2.39, 9.967, 10.23], [3.059, 0.391, 1.114], [4.27, 4.854, 0.599], [3.449, 10.427, 6.698], [0.654, 9.744, 7.585], [1.138, 7.591, 3.758], [5.548, 5.261, 5.905], [1.486, 2.439, 3.274], [7.359, 4.022, 5.241], [7.976, 9.82, 3.165], [2.526, 7.7, 6.457], [6.031, 11.503, 3.426], [7.668, 3.383, 3.035], [5.723, 3.29, 11.104], [4.075, 8.336, 3.824], [3.792, 1.538, 7.518], [5.655, 2.186, 3.141], [5.973, 7.266, 9.574], [1.236, 6.858, 11.551], [9.992, 6.31, 4.507], [7.594, 9.024, 0.915], [8.576, 5.002, 8.439], [9.885, 8.755, 0.893], [4.136, 10.632, 4.468], [2.234, 4.164, 9.202], [11.72, 4.198, 10.025], [4.617, 3.205, 5.109], [8.63, 0.909, 0.86], [8.036, 7.826, 4.519], [1.395, 0.466, 5.943], [1.627, 3.405, 6.956], [2.087, 11.728, 3.628], [2.183, 3.927, 1.562], [10.385, 5.159, 2.502], [8.949, 1.727, 5.462], [9.342, 4.691, 6.173], [11.276, 2.393, 6.924], [3.181, 5.995, 10.48], [10.303, 10.343, 2.54], [11.28, 8.793, 10.007], [6.107, 5.877, 1.806], [0.843, 5.95, 1.95], [0.871, 9.785, 2.717], [6.141, 5.198, 8.371], [0.373, 3.081, 0.32]]}}, "notes_on_the_results": {"known_limit": "A later test found that the cells of amorphous Si₆₀N₂₁B₁₁H₈ at 2.279 g/cm³ (a packing of 91) have partly unmixed. On average, Si is 86% of the atoms in a cell's richer half and 41% in the other, where a random mix would give about 68% and 52%. The means over the cells may therefore depend on their size, and needn't be a uniform film's. "}, "run_times": ["melt and quenches on learned NEPs in LAMMPS, and an anneal on PET-MAD-S 1.6, 6 runs (105 to 109 atoms): 5,596 to 5,968 s each on 4 vCPUs (AMD EPYC).", "r²SCAN+rVV10 relaxation in VASP, 6 runs (105 to 109 atoms): 593 to 974 s each on 16 vCPUs (AMD EPYC, Intel Xeon).", "r²SCAN response to a field in VASP, with no result, 3 runs: 46 to 98 s each on 16 vCPUs (AMD EPYC, Intel Xeon).", "r²SCAN+rVV10 elastic constants in VASP, 6 runs (105 to 109 atoms): 882 to 1,234 s each on 16 vCPUs (AMD EPYC, Intel Xeon).", "HSE06 levels in VASP, 4 runs (105 atoms): 97 to 126 s each on 16 vCPUs (AMD EPYC, Intel Xeon).", "r²SCAN optical spectrum in VASP, 4 runs (105 atoms): 364 to 528 s each on 16 vCPUs (AMD EPYC, Intel Xeon).", "r²SCAN response to a field in VASP (105 atoms): 2,086 s on 16 vCPUs (AMD EPYC).", "r²SCAN+rVV10 force constants in VASP (105 atoms): 891 s on 16 vCPUs (AMD EPYC)."]}